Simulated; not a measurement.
{"material": "Au(001) on SrHfO₃(001) (orthorhombic perovskite structure)", "family": "metal films on oxides and halides", "design": {"metal": "Au(001)", "substrate": "SrHfO3(001)"}, "interface": "Au(001) on SrHfO₃(001) (orthorhombic perovskite structure)", "metal_structure": "fcc", "model": "A clean film on a clean face, at 0 K. It is strained to a common cell with at least six of its atoms to a layer, and never to a smaller one or a multiple of that, even where the two lattices match, so it usually meets the face at many different sites. The work of adhesion is the work to part them, or twice the metal's surface energy if that is less. The contact angle follows from it by the Young–Dupré equation.", "method": "r²SCAN+rVV10 with PAW at 450 eV, in the DFT code. The learned potential PET-MAD searched for the face's reconstruction and the film's placing, and DFT relaxed the lowest that it found, with the ceramic's lower half held and the film's outer layers rigid. There is no dipole correction. Each material's crystal and surface energy, and an insulator's band edges, were calculated once beforehand, and aren't among this design's timed runs.", "check_against_measurements": {"summary": "The work of adhesion was compared with published wetting, mostly read at second hand (Harding 1970, Ogino 1973, Li 1992, Gladkikh 2015, and others). Nearly all is of liquid drops, whose works were divided by 0.78, the median ratio of the liquids' measured tensions to the calculated surface energies. On 46 pairs, changes were 0.73 J/m² off, against 0.84 for predicting none, but changes of substrate alone were no better than predicting none, and Fe, Co and Ni on silica came out about 1 J/m² too low. So the least change is supported only for a change of metal. A single contact angle, fitted to all pairs, does better, at 0.60. Pairs that reacted in the laboratory were left out, though some are allowed here, such as Ti on MgO. The angle was not scored, and the height and the barrier are unchecked. Three pairs that were found later, on Y₂O₃ and BaTiO₃, were missed by 0.4 to 0.6 J/m², and leave those figures nearly as they are. Only 16 of the listed crystals were compared, so the rest are unchecked, as are films of Sb, Bi and compounds.", "properties": {"work of adhesion": {"bar": "missed, with an error in a change of 0.73 J/m² where at most 0.45 was allowed, and 73% of signs right where 80% were needed", "least_change_taken_as_resolved": "0.8 J/m²"}}, "failed": {"a work of adhesion's change between two substrates": "an error in a change of 0.68 J/m², against a bar of 0.45 and 0.60 for predicting no change"}}, "known_limit": "The work to part is the strained film's, while the metal's surface energy is the unstrained one. The contact angle, the cap on the work of adhesion and any interface energy therefore mix the two, and may be biased where the strain changes the film's area by over 5%, as it does in this cell. The size of that bias wasn't calculated.", "caution": "Some of these results are doubtful; see the notes after them.", "work_of_adhesion_J_per_m2": 1.13, "work_to_part_J_per_m2": 1.13, "work_to_part_before_sides_relax_J_per_m2": 1.31, "work_to_part_by_PET_MAD_J_per_m2": 0.63, "given_back_as_sides_relax_J_per_m2": {"film": 0.05, "ceramic": 0.13}, "contact_angle_degrees": 101, "metal_surface_energy_J_per_m2": 1.39, "ceramic_surface_energy_mean_of_both_faces_J_per_m2": 1.63, "first_layer_above_highest_ceramic_atom_angstrom": 2.24, "first_layer_to_nearest_ceramic_atom": {"Au–O": {"least_angstrom": 2.16, "mean_angstrom": 3.03, "film_atoms": 6, "film_atoms_near_the_least": 2, "near_means_within_angstrom": 0.35}, "Au–Sr": {"least_angstrom": 3.22, "mean_angstrom": 3.62, "film_atoms": 6, "film_atoms_near_the_least": 1, "near_means_within_angstrom": 0.35}, "Au–Hf": {"least_angstrom": 3.29, "mean_angstrom": 3.78, "film_atoms": 6, "film_atoms_near_the_least": 4, "near_means_within_angstrom": 0.35}}, "in_the_top_angstrom_of_a_cell_of_the_bare_face": "4 O, 2 Sr and 2 Hf", "area_angstrom2": 47.1, "film_principal_strains": [-0.003, -0.0642], "angle_as_laid_between_film_shortest_in_plane_bond_and_face_shortest_repeat_degrees": 0.0, "k_mesh": [5, 3, 1], "electron_barrier_with_HSE06_edges_eV": 2.79, "ceramic_HSE06_gap_on_its_mesh_eV": 5.88, "barrier_range_over_the_middle_atoms_eV": 0.3, "barrier_definition": "The bulk's HSE06 conduction edge, lined up on the electrostatic potential at the slab's middle atoms, less the slab's r²SCAN+rVV10 Fermi level. The range is the span of those atoms' line-ups. That span is between single sites of a thin, relaxed slab, and isn't the mean's error. In 173 test designs the innermost atoms alone moved the mean by at most about 0.25 eV.", "bulk_HSE06_and_r2SCAN_edges_seconds_on_16_CPUs": 79, "crystals": ["SrHfO₃ is indexed in Pnma, with a = 5.781 Å, b = 8.139 Å, c = 5.754 Å, as DFT relaxed it. It started from the Materials Project's entry mp-3378, which PET-MAD relaxed first."], "structure_relaxed_by_PET_MAD": {"cell_angstrom": [[5.781, 0.0, 0.0], [0.0, 8.139, 0.0], [0.0, 0.0, 30.377]], "elements": ["O", "O", "O", "Sr", "Hf", "Hf", "Sr", "O", "O", "O", "O", "O", "O", "Sr", "Hf", "Hf", "Sr", "O", "O", "O", "O", "O", "O", "Sr", "Hf", "Hf", "Sr", "O", "O", "O", "O", "O", "O", "Sr", "Hf", "Hf", "Sr", "O", "O", "O", "Au", "Au", "Au", "Au", "Au", "Au", "Au", "Au", "Au", "Au", "Au", "Au", "Au", "Au", "Au", "Au", "Au", "Au", "Au", "Au", "Au", "Au", "Au", "Au"], "positions_angstrom": [[3.882, 8.093, 5.5], [3.882, 4.115, 5.5], [0.201, 2.034, 6.038], [2.731, 6.104, 6.349], [5.54, 0.048, 6.476], [5.539, 4.021, 6.476], [2.749, 2.035, 6.189], [0.145, 6.104, 6.472], [1.655, 3.899, 7.608], [1.655, 0.17, 7.608], [4.643, 0.25, 8.194], [4.643, 3.819, 8.194], [3.046, 6.104, 8.876], [0.161, 2.034, 9.342], [2.835, 8.123, 9.261], [2.835, 4.086, 9.261], [5.63, 6.104, 9.324], [2.79, 2.035, 9.632], [1.257, 4.371, 10.546], [1.257, 7.838, 10.546], [4.14, 7.869, 10.958], [4.14, 4.333, 10.96], [5.718, 2.033, 11.838], [2.73, 6.103, 12.148], [5.74, 8.129, 12.223], [5.743, 4.075, 12.222], [3.039, 2.033, 12.138], [0.122, 6.102, 12.581], [1.779, 3.85, 13.288], [1.779, 0.21, 13.289], [4.59, 0.196, 13.909], [4.591, 3.864, 13.906], [3.024, 6.1, 14.805], [5.63, 2.029, 15.411], [2.739, 0.023, 14.991], [2.74, 4.036, 14.991], [5.572, 6.099, 15.12], [3.017, 2.029, 15.332], [1.012, 4.161, 15.962], [1.013, 8.037, 15.968], [6.892, 7.608, 18.11], [6.874, 4.509, 18.117], [5.392, 10.138, 18.678], [9.771, 7.534, 18.013], [9.755, 4.606, 18.004], [8.376, 10.134, 18.612], [6.892, 8.658, 20.668], [8.309, 6.071, 20.16], [6.892, 3.48, 20.671], [3.991, 8.615, 20.687], [5.456, 6.071, 20.164], [3.99, 3.534, 20.681], [5.441, 7.429, 22.826], [5.441, 4.716, 22.826], [5.441, 10.142, 22.826], [8.331, 7.429, 22.826], [8.331, 4.716, 22.826], [8.331, 10.142, 22.826], [6.886, 8.785, 24.877], [6.886, 6.072, 24.877], [6.886, 3.359, 24.877], [3.995, 8.785, 24.877], [3.995, 6.072, 24.877], [3.995, 3.359, 24.877]]}, "structure_relaxed_by_DFT": {"cell_angstrom": [[5.781, 0.0, 0.0], [0.0, 8.139, 0.0], [0.0, 0.0, 30.377]], "elements": ["O", "O", "O", "Sr", "Hf", "Hf", "Sr", "O", "O", "O", "O", "O", "O", "Sr", "Hf", "Hf", "Sr", "O", "O", "O", "O", "O", "O", "Sr", "Hf", "Hf", "Sr", "O", "O", "O", "O", "O", "O", "Sr", "Hf", "Hf", "Sr", "O", "O", "O", "Au", "Au", "Au", "Au", "Au", "Au", "Au", "Au", "Au", "Au", "Au", "Au", "Au", "Au", "Au", "Au", "Au", "Au", "Au", "Au", "Au", "Au", "Au", "Au"], "positions_angstrom": [[3.882, 8.093, 5.5], [3.882, 4.115, 5.5], [0.201, 2.034, 6.038], [2.731, 6.104, 6.349], [5.54, 0.048, 6.476], [5.539, 4.021, 6.476], [2.749, 2.035, 6.189], [0.145, 6.104, 6.472], [1.655, 3.899, 7.608], [1.655, 0.17, 7.608], [4.643, 0.25, 8.194], [4.643, 3.819, 8.194], [3.046, 6.104, 8.876], [0.161, 2.034, 9.342], [2.835, 8.123, 9.261], [2.835, 4.086, 9.261], [5.63, 6.104, 9.324], [2.79, 2.035, 9.632], [1.257, 4.371, 10.546], [1.257, 7.838, 10.546], [4.137, 7.878, 10.96], [4.138, 4.329, 10.96], [5.715, 2.033, 11.837], [2.73, 6.102, 12.135], [5.748, 8.13, 12.214], [5.748, 4.075, 12.213], [3.05, 2.032, 12.126], [0.118, 6.102, 12.57], [1.782, 3.846, 13.283], [1.781, 0.219, 13.284], [4.61, 0.196, 13.916], [4.61, 3.867, 13.915], [3.027, 6.101, 14.779], [5.647, 2.03, 15.399], [2.754, 0.024, 14.973], [2.755, 4.038, 14.972], [5.579, 6.1, 15.101], [3.02, 2.031, 15.33], [1.028, 4.173, 15.952], [1.03, 8.024, 15.956], [6.896, 7.599, 18.072], [6.89, 4.554, 18.074], [5.396, 10.146, 18.611], [9.775, 7.535, 17.962], [9.77, 4.63, 17.964], [8.378, 10.146, 18.513], [6.889, 8.683, 20.581], [8.298, 6.076, 20.118], [6.892, 3.463, 20.58], [3.984, 8.633, 20.588], [5.458, 6.076, 20.112], [3.985, 3.515, 20.588], [5.437, 7.428, 22.687], [5.437, 4.715, 22.687], [5.437, 10.141, 22.687], [8.328, 7.428, 22.687], [8.328, 4.715, 22.687], [8.328, 10.141, 22.687], [6.883, 8.784, 24.737], [6.883, 6.071, 24.737], [6.883, 3.358, 24.737], [3.992, 8.784, 24.737], [3.992, 6.071, 24.737], [3.992, 3.358, 24.737]]}, "notes_on_the_results": {"warnings": ["The first layer's atoms have moved sideways against one another by 0.7 Å in rms, so that layer has turned or rearranged under the rest of the film, and the results are for that structure. In PET-MAD this placing takes 0.63 J/m² to part, against a median of 0.53 for all 16."]}, "run_times": ["search of a film's placings with PET-MAD (64 atoms): 74 s on 16 vCPUs (AMD EPYC).", "r²SCAN+rVV10 relaxation of a slab, 5 runs (24 to 64 atoms): 34 to 180 s each on 16 vCPUs (AMD EPYC, Intel Xeon).", "r²SCAN+rVV10 levels of a slab (64 atoms): 117 s on 16 vCPUs (AMD EPYC)."]}